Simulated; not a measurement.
{"formula": "K3In4Br8", "space_group": "C2/m", "property": "electric field gradients and quadrupole couplings", "method": {"name": "r²SCAN+rVV10", "program": "dft", "known_error": "In our tests on 74 crystals, none a known magnet or with a U, 83 quadrupole couplings lay typically 10% from the measured ones, but small ones can be far off, and in four salts with nearly degenerate d orbitals Fe's Mössbauer splittings were mostly 1.6 to 3 times too large."}, "notes": ["The gradients are for atoms at rest. Vzz is the tensor's principal value of largest size. A coupling is the size of eQVzz/h, for the isotope's tabulated quadrupole moment Q (Stone, IAEA, INDC(NDS)-0833, 2021). A site's number counts its element's sites in the structure's order.", "Spin–orbit coupling is left out, which can move the gradients at and beside In. In our tests it moved some heavy elements' by next to nothing, and Bi's in Bi₂Se₃ by over half.", "The gradients are those of the magnetic state, whose order, uneven filling of the orbitals or slight distortion can give a site a gradient or an asymmetry that the structure's symmetry forbids. Where it makes a site's atoms differ, the largest is given. An NQR line leaves out the hyperfine field of that order, which would split it.", "The remaining notes are on the crystal's structure and ground state.", "r²SCAN+rVV10 can choose the wrong magnetic order, or give one to a crystal that really has none."], "caution": "Some of these results are doubtful; see the notes after them.", "values": {"sites": {"K1": {"Vzz_1e21_V_per_m2": 0.72, "asymmetry": 0.58, "isotope": "39K", "quadrupole_coupling_size_MHz": 1.05, "highest_NQR_line_MHz": 0.556}, "K2": {"Vzz_1e21_V_per_m2": 0.66, "asymmetry": 0.75, "isotope": "39K", "quadrupole_coupling_size_MHz": 0.958, "highest_NQR_line_MHz": 0.522}, "In1": {"Vzz_1e21_V_per_m2": 1.66, "asymmetry": 0.58, "isotope": "115In", "quadrupole_coupling_size_MHz": 31.0, "highest_NQR_line_MHz": 5.02}, "In2": {"Vzz_1e21_V_per_m2": -0.65, "asymmetry": 0.36, "isotope": "115In", "quadrupole_coupling_size_MHz": 12.2, "highest_NQR_line_MHz": 2.01}, "In3": {"Vzz_1e21_V_per_m2": 2.0, "asymmetry": 0.25, "isotope": "115In", "quadrupole_coupling_size_MHz": 37.4, "highest_NQR_line_MHz": 6.2}, "Br1": {"Vzz_1e21_V_per_m2": 4.83, "asymmetry": 0.75, "Vzz_axis": "along a (towards a neighbouring In)", "isotope": "79Br", "quadrupole_coupling_size_MHz": 36.0, "highest_NQR_line_MHz": 19.6}, "Br2": {"Vzz_1e21_V_per_m2": 9.2, "asymmetry": 0.93, "Vzz_axis": "along b (towards a neighbouring In)", "isotope": "79Br", "quadrupole_coupling_size_MHz": 68.6, "highest_NQR_line_MHz": 39.0}, "Br3": {"Vzz_1e21_V_per_m2": 11.3, "asymmetry": 0.33, "Vzz_axis": "along a (towards a neighbouring In)", "isotope": "79Br", "quadrupole_coupling_size_MHz": 84.3, "highest_NQR_line_MHz": 42.9}, "Br4": {"Vzz_1e21_V_per_m2": 8.02, "asymmetry": 0.61, "Vzz_axis": "towards a neighbouring In", "isotope": "79Br", "quadrupole_coupling_size_MHz": 59.8, "highest_NQR_line_MHz": 31.7}}}, "structure": {"cell": {"a": 13.023, "b": 13.034, "c": 9.199, "beta": 134.88}, "sites": [["K", "2a", 0, 0, 0], ["K", "4f", 0.25, 0.25, 0.5], ["In", "2b", 0, 0.5, 0], ["In", "2c", 0, 0, 0.5], ["In", "4e", 0.25, 0.25, 0], ["Br", "4g", 0, 0.2479, 0], ["Br", "4h", 0, 0.2257, 0.5], ["Br", "4i", 0.2238, 0, 0.4978], ["Br", "4i", 0.2239, 0, 0.9514]], "relaxed_in": "r²SCAN+rVV10", "starting_structure": "a calculated one from the Alexandria database"}, "ground_state": {"method": "r²SCAN+rVV10", "program": "dft", "energy_above_hull_meV_per_atom": 91, "magnetic_order": "antiferromagnetic"}, "notes_on_the_results": {"notes": ["By Löwdin's projections, Br2's p orbital along the axis of Vzz holds 1.76 electrons, and the two across it 1.85 each on average; Br3's p orbital along the axis of Vzz holds 1.76 electrons, and the two across it 1.89 each on average; Br4's p orbital along the axis of Vzz holds 1.76 electrons, and the two across it 1.82 each on average. These counts move charge from anions to cations, so they compare only between sites with like neighbours, and to about 0.03 electron. In our tests an imbalance of under 0.2 electron followed the gradient poorly.", "Where the asymmetry is near 1, Vzz's sign and axis say little.", "The remaining notes are on the crystal's structure and ground state.", "In r²SCAN+rVV10, a gap as narrow as this crystal's is often half the real one, or less."]}, "run_times": {"this_property": ["r²SCAN+rVV10 single point with electric field gradients (30 atoms, 32 k-points, spin-polarised): 68 s on 16 vCPUs (Intel Xeon).", "r²SCAN+rVV10 single point (30 atoms, 32 k-points, spin-polarised): 36 s on 16 vCPUs (AMD EPYC).", "Together these used 28 vCPU-minutes."]}}